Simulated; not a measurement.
{"formula": "CdZn4Se5", "space_group": "I-4m2", "property": "point defect", "of": {"defect": "Se on Zn's site", "site": ["Zn", "4e", 0, 0, 0.2019]}, "method": {"name": "r²SCAN supercell at one k-point, searched from several starting structures in PBEsol, corrected for its size, and set against HSE06's band edges", "program": "VASP 6.6.1, with our DFT code for the band edges and the permittivity, and pydefect 0.10.1 for the correction", "known_error": "This sort of defect wasn't checked systematically, but donors' levels deeper than 0.1 eV were 0.4 eV from measured ones on average, and anion vacancies' 0.6 eV; formation energies were 0.5 eV off for Schottky and Frenkel pairs, nearly all in halides, and a like calculation of neutral oxygen vacancies was 0.8 eV off."}, "notes": ["The remaining notes are on the crystal's structure and ground state.", "The gap in r²SCAN is typically 20 to 30% too narrow, by our tests."], "caution": "Some of these results are doubtful; see the notes after them.", "structure": {"cell": {"a": 4.057, "c": 28.986}, "sites": [["Cd", "2a", 0, 0, 0], ["Zn", "4e", 0, 0, 0.2019], ["Zn", "4e", 0, 0, 0.3944], ["Se", "2c", 0, 0.5, 0.25], ["Se", "4f", 0, 0.5, 0.0578], ["Se", "4f", 0, 0.5, 0.6537]], "relaxed_in": "r²SCAN", "starting_structure": "a calculated one from the Materials Project"}, "values": {"host_band_gap_eV": 2.11, "stable_charges": [2, 1, 0, -2], "further_charges_may_be_stable": true, "transition_levels": [{"charges": "+2/+1", "above_valence_band_eV": 0.2, "below_conduction_band_eV": 1.91}, {"charges": "+1/0", "above_valence_band_eV": 0.61, "below_conduction_band_eV": 1.5}, {"charges": "0/-2", "above_valence_band_eV": 1.82, "below_conduction_band_eV": 0.3}], "formation_energy_with_fermi_level_at_valence_band_top_eV": {"+2": 0.88, "+1": 1.09, "0": 1.7, "-1": 3.51, "-2": 5.33}, "formation_energy_with_fermi_level_in_mid_gap_eV": 1.7, "growth_for_these_energies": {"favours_the_defect": "most", "chemical_potentials_from_elements_at_0_K_eV": {"Se": 0.0, "Zn": -1.7}, "in_equilibrium_with": ["the phases into which the crystal would decompose, in its place", "elemental Se", "solid ZnSe from the Materials Project"]}, "opposite_growth": {"chemical_potentials_from_elements_at_0_K_eV": {"Se": -1.53, "Zn": -0.17}, "in_equilibrium_with": ["the phases into which the crystal would decompose, in its place", "elemental Cd", "solid CdSe from the Materials Project", "solid ZnSe from the Materials Project"], "adds_to_formation_energy_eV": 3.06}, "unpaired_electrons": {"+2": 0, "+1": 1, "0": 0, "-2": 0}, "capture_of_a_carrier": {"charge_before": 1, "captures": "electron", "zero_phonon_line_eV": 1.5, "relaxation_energy_eV": 0.5, "mean_phonon_energy_meV": 21, "huang_rhys_factor": 23.2, "classical_barrier_to_nonradiative_capture_eV": 0.51, "emission_peak_if_radiative_eV": 1.0, "emission_width_at_300_K_eV": 0.39}}, "ground_state": {"method": "r²SCAN", "program": "our DFT code", "energy_above_hull_meV_per_atom": 9, "magnetic_order": "none"}, "notes_on_the_results": {"notes": ["Charges from +4 to −2 were calculated, in a supercell of 90 atoms whose images lie 12.2 Å apart. There, at one mean-value k-point, away from Γ, VASP relaxed 25 defect structures with PBEsol, and then, with r²SCAN, the best at each charge that the defect held. A relaxation stops, often at its first step in the second functional, once it is predicted to gain under 4 meV more in the first or 8 meV in the second, and that gain is counted. One that runs out of steps may have up to 50 meV left. The size correction (after Kumagai and Oba) uses a static permittivity of 9.6 to 9.8 by axis. Of two sites it is on the one that is lowest at a charge of +4, by 0.02 eV in PBEsol. Its other charges were started only there, and on another site its levels may differ.", "Aligned by the mean electrostatic potential, HSE06's valence-band top lies 0.32 eV below r²SCAN's, and its conduction-band bottom 0.21 eV above r²SCAN's, whose gap is 1.59 eV with the supercell's settings. Unless it is said below, a deep level stays put while those edges move, so its depth changes by that edge's shift.", "The level (0/−2) takes more than one electron at once, but there the charge −1 lies 0.00 eV higher, so near that a negative U isn't shown.", "At a charge of +2, it has 4 Se at 2.58 to 2.62 Å, where Zn had 4 Se at 2.46 Å. At a charge of +1, with one unpaired electron and 80% of the atoms' spin on two Se, it has 4 Se at 2.54 to 3.05 Å, where Zn had 4 Se at 2.46 Å, and lies 0.5 Å off the site. At a charge of 0, it has 3 Se at 2.53 to 2.58 Å, where Zn had 4 Se at 2.46 Å (of which 1 Se is now 3.32 Å away), and lies 0.9 Å off the site. At a charge of −2, it has 2 Se at 2.48 to 2.81 Å and 2 Zn at 2.52 to 2.59 Å, where Zn had 4 Se at 2.46 Å (of which 2 Se are now 3.48 to 3.50 Å away), and lies 1.6 Å off the site, and one Se atom has moved 1.2 Å away from the defect's site.", "These energies put the crystal 9 meV per atom above its competing phases of other formulas, which is within the functional's error, so it is taken as level with them, which narrows the chemical potentials' range or fixes them.", "At a charge of +1 the defect can capture an electron from the conduction-band bottom, which frees 1.50 eV. The atoms then move, by 3.7 amu^½ Å in mass-weighted distance, and give 0.50 eV to phonons, so the emission peaks at 1.00 eV. Of that relaxation, 0.07 eV is the correction for the cell's size, mostly for the ions' polarisation beyond it. The motion and its forces are only those within the cell. By the forces that set off that motion, the phonons' mean energy is 21 meV, and so the Huang–Rhys factor is 23. That makes the band 0.24 eV wide at half its height in the cold, and 0.39 eV at 300 K. The two states' parabolas cross 0.51 eV up, which is the classical barrier to capture without light. Any error in HSE06's gap passes into these energies. Stiff modes rule the phonons' mean energy, so the Huang–Rhys factor is a lower bound. In our tests in GaN, this method's emission peaks were 0.15 to 0.9 eV too low.", "That near the valence-band top, and at so high a charge, (+2/+1) may not lie in the gap at all, given the error of the correction for the cell's size. That near the conduction-band bottom, and at so high a charge, (0/−2) may not lie in the gap at all, given the error of the correction for the cell's size.", "The level (+2/+1) lies inside r²SCAN's own valence band, and would leave the gap if it moved with that edge to HSE06's. Only the nearest neighbours are listed, so longer bonds may be left out.", "The remaining notes are on the crystal's structure and ground state.", "Learned potentials relaxed some other structures of this formula and put them higher, and DFT didn't calculate them, so one may still be lower."]}, "run_times": {"this_property": ["Our DFT code, r²SCAN single point (10 atoms, 49 k-points): 10 s on 4 vCPUs (AMD EPYC).", "Our DFT code, HSE06 single point with band energies (10 atoms, 49 k-points, bands at 1 k-point): 58 s on 16 vCPUs (AMD EPYC).", "Our DFT code, r²SCAN single point with band energies (10 atoms, 81 k-points, bands at 4 k-points): 14 s on 4 vCPUs (AMD EPYC).", "Our DFT code, r²SCAN DFPT Γ-point phonons, permittivity and Born charges with their ground state (10 atoms, 81 k-points, 200-point k-mesh for the density and further k-points of its own for the field's response): 99 s on 16 vCPUs (AMD EPYC).", "pydefect, finite-size charge corrections, 25 runs: 2 to 3 s each on 4 vCPUs, summing to 61 s.", "Its runs, timed or not, include those on the perfect crystal, and any on an element, but not those behind its hull of competing phases."]}}